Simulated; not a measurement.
{"material": "amorphous Hf₅₃Zr₂₆Al₁₃Ba₈ oxynitride with 28% N", "nominal_atomic_percent": {"Al": 4.95, "Ba": 3.05, "Hf": 20.17, "N": 17.34, "O": 44.59, "Zr": 9.9}, "how_its_cells_were_made": "The learned potential PET-MAD-S 1.6 cooled 6 melts of about 99 atoms (starting temperature 4400 to 4500 K) at 97 to 99 K/ps, with its pressure corrected to DFT's, to 45% of their starting temperature, and then to 300 K in a few ps. VASP, in r²SCAN+rVV10 without spin, then relaxed each glass's atoms and volume at 0 K. Springs kept the hot anions from pairing. So fast a quench leaves more disorder than a real glass has, and the composition may really crystallise or unmix.", "cell": "Number 6 of 6. One cell's values scatter about the glass's.", "atoms_in_the_cell": {"Al": 5, "Ba": 3, "Hf": 20, "N": 17, "O": 45, "Zr": 10}, "structure": {"method": "A learned potential's quench, last relaxed in r²SCAN+rVV10 by our DFT code.", "cubic_cell_side_angstrom": 11.131, "positions_angstrom": {"Al": [[7.8, 7.7, 1.64], [2.56, 10.72, 2.59], [6.12, 9.58, 5.93], [5.19, 0.62, 3.97], [2.12, 4.89, 3.51]], "Ba": [[6.48, 3.88, 4.13], [3.7, 2.98, 1.35], [10.9, 5.75, 7.15]], "Hf": [[6.53, 6.74, 7.08], [6.23, 1.59, 6.84], [7.63, 10.48, 3.13], [10.92, 3.0, 3.02], [5.13, 9.58, 0.84], [11.08, 8.65, 1.95], [0.02, 11.01, 5.41], [4.26, 3.96, 8.79], [9.42, 2.35, 5.88], [7.6, 4.08, 8.89], [8.95, 10.02, 0.13], [7.01, 1.52, 0.72], [1.19, 8.18, 4.85], [5.2, 6.56, 10.23], [3.95, 0.56, 9.9], [10.29, 3.62, 10.94], [9.11, 8.38, 5.04], [3.14, 8.43, 8.15], [10.67, 9.36, 8.27], [7.57, 4.76, 0.66]], "N": [[1.3, 9.8, 3.65], [4.88, 1.76, 5.39], [2.71, 6.88, 4.17], [10.23, 0.55, 7.16], [8.26, 2.83, 10.62], [5.96, 10.16, 4.28], [1.67, 0.98, 6.07], [10.87, 2.17, 9.59], [2.6, 5.44, 1.76], [8.55, 9.25, 9.18], [10.74, 7.54, 3.71], [10.85, 8.94, 6.2], [6.14, 4.77, 10.11], [9.47, 8.09, 0.77], [3.25, 4.3, 4.91], [7.07, 9.44, 1.2], [8.1, 5.84, 7.94]], "O": [[0.19, 2.31, 1.12], [5.18, 0.58, 8.4], [3.59, 5.06, 10.35], [5.66, 6.08, 5.39], [4.69, 9.64, 9.96], [3.5, 0.85, 3.39], [9.65, 4.21, 1.74], [3.76, 9.46, 2.28], [7.13, 6.82, 0.14], [3.12, 7.39, 9.78], [7.8, 5.96, 2.38], [0.58, 4.92, 10.33], [8.9, 6.34, 5.25], [1.53, 7.85, 1.06], [9.03, 5.19, 10.3], [10.83, 10.46, 1.16], [6.39, 1.09, 2.75], [10.46, 10.76, 9.88], [10.56, 1.52, 4.33], [2.03, 0.87, 9.41], [6.4, 7.74, 8.97], [4.9, 8.92, 7.08], [0.35, 4.9, 3.69], [4.26, 2.48, 10.09], [6.41, 3.38, 1.51], [8.07, 8.4, 3.3], [9.22, 10.38, 4.43], [2.4, 0.27, 0.91], [8.55, 0.51, 1.49], [1.79, 2.94, 3.25], [10.52, 7.49, 8.93], [7.51, 0.26, 10.11], [2.24, 7.31, 6.75], [2.66, 3.35, 7.75], [5.92, 3.44, 7.7], [4.62, 6.01, 7.9], [6.98, 10.76, 7.0], [7.39, 8.35, 6.23], [4.73, 7.48, 0.89], [8.27, 2.46, 7.72], [10.91, 3.31, 6.87], [1.56, 9.49, 8.46], [5.16, 0.51, 0.47], [7.57, 1.89, 5.35], [9.3, 3.77, 4.36]], "Zr": [[1.97, 6.06, 11.0], [6.58, 9.9, 8.8], [0.69, 0.72, 11.03], [3.16, 7.4, 2.29], [1.08, 1.99, 7.8], [2.91, 2.2, 4.99], [3.71, 5.99, 5.79], [9.57, 5.71, 3.51], [8.57, 7.19, 9.63], [9.22, 1.18, 9.0]]}}, "density": {"method": "The volume that VASP's r²SCAN+rVV10 gave after the learned potential's quench.", "known_error": "It was 4% from the measured density (root mean square) in 45 oxide glasses and dense films.", "g_per_cm3": 7.21}, "thermal_conductivity": {"method": "Calculated by the harmonic theory of Allen and Feldman, in r²SCAN+rVV10 without spin, by our plane-wave PAW DFT code. That relaxed the cell's atoms again at its volume, to 0.003 eV/Å, and found its force constants by perturbation theory, at 500 eV and Γ. They were interpolated to 4×4×4 wavevectors, with the long-ranged forces of the Born charges. A mode's diffusivity sums its couplings to the others by the heat flux, and we gave that sum's delta function a Gaussian's standard deviation of 1.1 meV, which is four spacings of the lower half of the modes. The modes have Bose–Einstein statistics, and the structure is frozen at every temperature. Anharmonicity, the long free paths of sound waves, any electrons' heat and a film's interfaces are left out.", "known_error": "It usually reads low, and it failed its check on films. For about 55 bulk oxide glasses at room temperature, it gave a median 0.8 of the measured value, and 0.65 to 1.1 for eight in ten. About a quarter of those were measured as diffusivities, which we multiplied by our own heat capacities. For 19 oxide and nitride films the median was 0.8 too, but that range was 0.5 to 1.6, and it predicted the changes between one laboratory's films no better than assuming none. In–Zn and In–Ga–Zn oxides read 0.45 to 0.75, and no oxide of Hf or Zr could be checked. Other temperatures are nearly unchecked, and the cold values can be much lower still, as Si₃N₄'s was at 100 K.", "at_300_k_w_per_m_k": 0.739, "along_x_y_and_z_at_300_k_w_per_m_k": [0.694, 0.802, 0.722], "by_temperature_w_per_m_k": {"100 K": 0.372, "150 K": 0.504, "200 K": 0.607, "250 K": 0.683, "300 K": 0.739, "400 K": 0.811, "500 K": 0.852, "600 K": 0.876}}, "dielectric_response": {"method": "Perturbation theory in r²SCAN+rVV10 by our DFT code, on a shifted 2×2×2 mesh, with the ions' part from the harmonic modes at Γ. One soft mode can dominate that part in a cell.", "known_error": "These weren't themselves checked against measurements. In 356 oxide cells both constants were a median 2% above those of a method in VASP, whose static constant erred by about 25% against measured oxides. That one was 1.6 to 1.8 times too high for five of nine films with much La or Zr, and only 0.4 to 0.6 of the four highest measured constants, those of Nb₂O₅, SrTa₂O₆, LaLuO₃ and a bismuth borate.", "electronic_dielectric_constant": 4.73, "static_dielectric_constant": 18.1, "mean_born_charges_e": {"Al": 2.81, "Ba": 2.86, "Hf": 4.65, "N": -3.03, "O": -2.5, "Zr": 4.83}}, "run_times": ["r²SCAN+rVV10 relaxation, perturbation theory with a field and Allen–Feldman sums in our DFT code (100 atoms): 779 s on 16 vCPUs (AMD EPYC)."]}